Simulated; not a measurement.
{"formula": "LiZnN", "space_group": "F-43m", "property": "relaxed structure and ground state", "method": {"name": "LAK", "program": "VASP 6.6.1", "in_general": "The crystal is relaxed with density functional theory in VASP, a plane-wave PAW code, using LAK, a meta-GGA functional, with spin. DFT starts from a learned potential's guess (PET-MAD or PET-OMat) where that lies near the starting structure, and from the starting structure too where the guess goes far. A few collinear magnetic orders are tried wherever a moment survives, and the relaxation keeps the starting symmetry unless such an order lowers it. All this is at 0 K, for perfectly ordered crystals, without zero-point energy, spin–orbit coupling, a Hubbard U or long-range dispersion forces. VASP gives the energies, forces and stresses, and our own optimiser moves the atoms and the cell, with the stress corrected for the finite cutoff."}, "structure": {"cell": {"a": 4.924}, "sites": [["Li", "4a", 0, 0, 0], ["Zn", "4b", 0.5, 0.5, 0.5], ["N", "4c", 0.25, 0.25, 0.25]], "relaxed_in": "LAK", "starting_structure": "a measured one from the Crystallography Open Database", "before_relaxation": {"space_group": "F-43m", "cell": {"a": 4.877}, "sites": [["Li", "4a", 0, 0, 0], ["Zn", "4b", 0.5, 0.5, 0.5], ["N", "4c", 0.25, 0.25, 0.25]]}}, "values": {"volume_Å3_per_atom": 9.95, "density_g_per_cm3": 4.8, "formation_energy_eV_per_atom": -0.348, "band_gap_eV": 1.23, "least_direct_gap_eV": 1.23, "magnetic_order": "none"}, "measured": ["Measured at an unlisted temperature: a = 4.877 Å (Juza and Hund, Naturwissenschaften 33, 121, 1946; COD 1528616). Cells that old were often given in kX units, and so may be 0.2% too short. The relaxed volume is 2.9% larger."], "notes_on_the_results": {"notes": ["Relaxed LiZnN: space group F-43m, 3 atoms in the primitive cell, 9.95 Å³ per atom, 4.80 g/cm³", "Neighbours: Li has 4 N at 2.13 Å and 6 Zn at 2.46 Å [LiN₄ tetrahedron]. Zn has 4 N at 2.13 Å and 6 Li at 2.46 Å [ZnN₄ tetrahedron]. N has 4 Li at 2.13 Å and 4 Zn at 2.13 Å [NLi₄Zn₄ cube]. The shortest Li–Li distance is 3.48 Å and Zn–Zn 3.48 Å.", "Formation energy: −0.348 eV per atom, from bcc Li (space group Im-3m), hcp Zn (space group P6_3/mmc) and N₂ molecules.", "Magnetism: no moments survive from a start with parallel spins.", "Band gap (LAK): 1.23 eV, direct, at Γ."]}, "run_times": {"this_calculation": ["VASP, LAK single point, 2 runs (3 atoms): 27 s (6×6×6 k-mesh, spin-polarised, light settings) and 28 s (9×9×9 k-mesh) on 4 vCPUs (AMD EPYC).", "The learned potential PET-OMat, finite-difference Hessian to precondition DFT's relaxation (3 atoms): 9 s on 4 vCPUs (Intel Xeon).", "VASP, LAK relaxation (3 atoms, 6×6×6 k-mesh, 3 steps): 54 s on 4 vCPUs (AMD EPYC).", "VASP, LAK single point with band energies (3 atoms, 7×7×7 k-mesh, bands at 74 k-points): 69 s on 4 vCPUs (AMD EPYC).", "Together these used 12 vCPU-minutes."]}}